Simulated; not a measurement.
{"formula": "C12H16CoN2O6", "space_group": "C2/c", "property": "electric field gradients and quadrupole couplings", "method": {"name": "r²SCAN+rVV10", "program": "dft", "known_error": "In our tests on 74 crystals, none a known magnet or with a U, 83 quadrupole couplings lay typically 10% from the measured ones, but small ones can be far off, and in four salts with nearly degenerate d orbitals Fe's Mössbauer splittings were mostly 1.6 to 3 times too large."}, "notes": ["The gradients are for atoms at rest. Vzz is the tensor's principal value of largest size. A coupling is the size of eQVzz/h, for the isotope's tabulated quadrupole moment Q (Stone, IAEA, INDC(NDS)-0833, 2021). A site's number counts its element's sites in the structure's order.", "The gradients are those of the magnetic state, whose order, uneven filling of the orbitals or slight distortion can give a site a gradient or an asymmetry that the structure's symmetry forbids. Where it makes a site's atoms differ, the largest is given. An NQR line leaves out the hyperfine field of that order, which would split it.", "Our tests had no ²H, and no ¹⁴N in a molecule. Where water or a CH₃, NH₃ or NH₄ group turns, a measured coupling is an average, and can be far smaller.", "The remaining notes are on the crystal's structure and ground state.", "Without a U, the gap in r²SCAN+rVV10 of a compound with moments on an open d shell can be several times too narrow.", "r²SCAN+rVV10 can choose the wrong magnetic order, or give one to a crystal that really has none."], "caution": "Some of these results are doubtful; see the notes after them.", "values": {"sites": {"N": {"Vzz_1e21_V_per_m2": -7.33, "asymmetry": 0.22, "isotope": "14N", "quadrupole_coupling_size_MHz": 3.62, "highest_NQR_line_MHz": 2.92}, "H1": {"Vzz_1e21_V_per_m2": 2.91, "asymmetry": 0.05, "isotope": "2H", "quadrupole_coupling_size_MHz": 0.201, "highest_NQR_line_MHz": 0.153}, "H2": {"Vzz_1e21_V_per_m2": 2.83, "asymmetry": 0.06, "isotope": "2H", "quadrupole_coupling_size_MHz": 0.195, "highest_NQR_line_MHz": 0.15}, "H3": {"Vzz_1e21_V_per_m2": 2.81, "asymmetry": 0.07, "isotope": "2H", "quadrupole_coupling_size_MHz": 0.194, "highest_NQR_line_MHz": 0.149}, "H4": {"Vzz_1e21_V_per_m2": 2.87, "asymmetry": 0.03, "isotope": "2H", "quadrupole_coupling_size_MHz": 0.198, "highest_NQR_line_MHz": 0.15}, "H5": {"Vzz_1e21_V_per_m2": 2.71, "asymmetry": 0.08, "isotope": "2H", "quadrupole_coupling_size_MHz": 0.187, "highest_NQR_line_MHz": 0.144}, "H6": {"Vzz_1e21_V_per_m2": 2.49, "asymmetry": 0.05, "isotope": "2H", "quadrupole_coupling_size_MHz": 0.172, "highest_NQR_line_MHz": 0.131}, "H7": {"Vzz_1e21_V_per_m2": 3.17, "asymmetry": 0.14, "isotope": "2H", "quadrupole_coupling_size_MHz": 0.219, "highest_NQR_line_MHz": 0.172}, "H8": {"Vzz_1e21_V_per_m2": 3.17, "asymmetry": 0.13, "isotope": "2H", "quadrupole_coupling_size_MHz": 0.219, "highest_NQR_line_MHz": 0.171}, "Co": {"Vzz_1e21_V_per_m2": -12.5, "asymmetry": 0.92, "Vzz_axis": "at 59° to its shortest bond (to O)", "isotope": "59Co", "quadrupole_coupling_size_MHz": 127, "highest_NQR_line_MHz": 24.8}, "C1": {"Vzz_1e21_V_per_m2": 2.95, "asymmetry": 0.13}, "C2": {"Vzz_1e21_V_per_m2": 3.01, "asymmetry": 0.05}, "C3": {"Vzz_1e21_V_per_m2": 2.91, "asymmetry": 0.8}, "C4": {"Vzz_1e21_V_per_m2": 3.95, "asymmetry": 0.02}, "C5": {"Vzz_1e21_V_per_m2": 3.15, "asymmetry": 0.81}, "C6": {"Vzz_1e21_V_per_m2": 4.01, "asymmetry": 0.37}, "O1": {"Vzz_1e21_V_per_m2": -11.6, "asymmetry": 0.55, "isotope": "17O", "quadrupole_coupling_size_MHz": 7.2, "highest_NQR_line_MHz": 2.05}, "O2": {"Vzz_1e21_V_per_m2": -13.0, "asymmetry": 0.68, "isotope": "17O", "quadrupole_coupling_size_MHz": 8.07, "highest_NQR_line_MHz": 2.25}, "O3": {"Vzz_1e21_V_per_m2": -11.8, "asymmetry": 0.53, "isotope": "17O", "quadrupole_coupling_size_MHz": 7.29, "highest_NQR_line_MHz": 2.08}}}, "structure": {"cell": {"a": 15.964, "b": 6.175, "c": 14.231, "beta": 107.87}, "sites": [["N", "8f", 0.1158, 0.1726, 0.9418], ["H", "8f", 0.0192, 0.2432, 0.1541], ["H", "8f", 0.0803, 0.4248, 0.6242], ["H", "8f", 0.081, 0.4901, 0.9519], ["H", "8f", 0.1308, 0.0498, 0.682], ["H", "8f", 0.1393, 0.1524, 0.431], ["H", "8f", 0.1734, 0.404, 0.7892], ["H", "8f", 0.2078, 0.3522, 0.1667], ["H", "8f", 0.2509, 0.4394, 0.6404], ["Co", "4c", 0.25, 0.25, 0], ["C", "8f", 0.0004, 0.079, 0.3692], ["C", "8f", 0.0337, 0.2935, 0.6161], ["C", "8f", 0.0555, 0.3304, 0.9269], ["C", "8f", 0.0618, 0.0849, 0.6467], ["C", "8f", 0.0883, 0.0295, 0.4146], ["C", "8f", 0.2024, 0.4475, 0.3299], ["O", "8f", 0.1995, 0.2771, 0.2803], ["O", "8f", 0.2201, 0.4267, 0.111], ["O", "8f", 0.2359, 0.4609, 0.4217]], "relaxed_in": "r²SCAN+rVV10", "starting_structure": "a measured one from the Crystallography Open Database"}, "ground_state": {"method": "r²SCAN+rVV10", "program": "dft", "energy_above_hull_meV_per_atom": 160, "magnetic_order": "antiferromagnetic", "kind_of_order_is_decided_in_this_method": false}, "notes_on_the_results": {"notes": ["By Löwdin's projections, Co's d orbitals hold 7.24 electrons, and dxy + dx²−y² − (dxz + dyz)/2 − dz² is −0.39, with z along the axis of Vzz. These counts move charge from anions to cations, so they compare only between sites with like neighbours, and to about 0.03 electron. A positive imbalance makes Vzz more positive, but uneven p orbitals, which aren't counted, often outweigh it.", "Where the asymmetry is near 1, Vzz's sign and axis say little.", "The remaining notes are on the crystal's structure and ground state.", "Its volume ends 7% smaller than in the measured structure from which it began. The calculation leaves out thermal and zero-point expansion.", "The magnetic order is undecided, since the lowest states are too close to rank with confidence."]}, "run_times": {"this_property": ["r²SCAN+rVV10 single point with electric field gradients (74 atoms, 72 k-points, spin-polarised): 1.9 min on 16 vCPUs (AMD EPYC).", "r²SCAN+rVV10 single point (74 atoms, 72 k-points, spin-polarised): 2.6 min on 16 vCPUs (AMD EPYC).", "Together these used 72 vCPU-minutes."]}}